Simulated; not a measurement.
{"formula": "Na2PbUS4", "space_group": "P2/m", "property": "electric field gradients and quadrupole couplings", "method": {"name": "r²SCAN", "program": "dft", "known_error": "In our tests on 74 crystals, none a known magnet or with a U, 83 quadrupole couplings lay typically 10% from the measured ones, but small ones can be far off, and in four salts with nearly degenerate d orbitals Fe's Mössbauer splittings were mostly 1.6 to 3 times too large."}, "notes": ["The gradients are for atoms at rest. Vzz is the tensor's principal value of largest size. A coupling is the size of eQVzz/h, for the isotope's tabulated quadrupole moment Q (Stone, IAEA, INDC(NDS)-0833, 2021). A site's number counts its element's sites in the structure's order.", "Spin–orbit coupling is left out, which can move the gradients at and beside Pb and U. In our tests it moved some heavy elements' by next to nothing, and Bi's in Bi₂Se₃ by over half.", "We haven't compared a gradient at Pb with measurement, so the known error doesn't cover it.", "The gradients are those of the magnetic state, whose order, uneven filling of the orbitals or slight distortion can give a site a gradient or an asymmetry that the structure's symmetry forbids. Where it makes a site's atoms differ, the largest is given. An NQR line leaves out the hyperfine field of that order, which would split it.", "The remaining notes are on the crystal's structure and ground state.", "A partly filled 5f shell has several states in r²SCAN, and a calculation can end in one that is up to 0.1 eV per atom above the lowest, with another gap and another ranking of the magnetic orders.", "The ground state's moments on uranium are the spins alone, without the orbital moments that spin–orbit coupling brings. The real moments on uranium, and their order, may be quite different, or they may vanish.", "r²SCAN puts the filled 5f levels of uranium too high and the empty ones too low, so the real gap may be much wider than r²SCAN's.", "r²SCAN can choose the wrong magnetic order, or give one to a crystal that really has none."], "caution": "Some of these results are doubtful; see the notes after them.", "values": {"sites": {"Na1": {"Vzz_1e21_V_per_m2": 0.26, "asymmetry": 0.96, "Vzz_axis": "at 78° to its shortest bond (to S)", "isotope": "23Na", "quadrupole_coupling_size_MHz": 0.651, "highest_NQR_line_MHz": 0.372}, "Na2": {"Vzz_1e21_V_per_m2": 0.26, "asymmetry": 0.31, "Vzz_axis": "at 45° to its shortest bond (to S)", "isotope": "23Na", "quadrupole_coupling_size_MHz": 0.664, "highest_NQR_line_MHz": 0.337}, "Pb": {"Vzz_1e21_V_per_m2": 2.08, "asymmetry": 0.17}, "U": {"Vzz_1e21_V_per_m2": null}, "S1": {"Vzz_1e21_V_per_m2": -2.6, "asymmetry": 0.41, "isotope": "33S", "quadrupole_coupling_size_MHz": 4.37, "highest_NQR_line_MHz": 2.24}, "S2": {"Vzz_1e21_V_per_m2": 1.93, "asymmetry": 0.16, "isotope": "33S", "quadrupole_coupling_size_MHz": 3.25, "highest_NQR_line_MHz": 1.63}}}, "structure": {"cell": {"a": 6.98, "b": 4.112, "c": 7.214, "beta": 109.6}, "sites": [["Na", "1a", 0, 0, 0], ["Na", "1f", 0, 0.5, 0.5], ["Pb", "1e", 0.5, 0.5, 0], ["U", "1g", 0.5, 0, 0.5], ["S", "2m", 0.2658, 0, 0.7262], ["S", "2n", 0.269, 0.5, 0.2729]], "relaxed_in": "r²SCAN", "starting_structure": "a calculated one from the Alexandria database"}, "ground_state": {"method": "r²SCAN", "program": "dft", "energy_above_hull_meV_per_atom": 20, "magnetic_order": "antiferromagnetic", "kind_of_order_is_decided_in_this_method": false}, "notes_on_the_results": {"notes": ["In 10²¹ V/m², Vzz comes out as +9.71 (asymmetry 0.56) at U. That isn't given as a value, since the f shell may be partly filled, and this calculation can't be relied on for which of its orbitals are filled.", "Where the asymmetry is near 1, Vzz's sign and axis say little.", "The remaining notes are on the crystal's structure and ground state.", "The magnetic order is undecided, since the lowest states are too close to rank with confidence."]}, "run_times": {"this_property": ["r²SCAN single point with electric field gradients (16 atoms, 120 k-points, spin-polarised): 21 s on 16 vCPUs (AMD EPYC)."]}}